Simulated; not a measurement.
{"formula": "MnPtCuGa", "space_group": "F-43m", "property": "plasma frequency and Fermi velocity", "method": {"name": "r²SCAN", "program": "The DFT code and BoltzTraP2 26.3.1", "known_error": "In our tests on 28 metals, its plasma frequencies missed the measured ones by 13% in the median and were mostly too high, most of all in the magnets Fe and FeSn, at 1.7 and 2.6 times the measured."}, "notes": ["BoltzTraP2 interpolated the bands from 120 irreducible k-points. The sums over the Fermi surface are at 300 K, without spin–orbit coupling. The plasma frequency is Drude's, unscreened. All electrons are taken to have one mean free path λ, which isn't calculated. Correlations that make electrons heavier are left out.", "These are the figures of the magnetic order that is given, and can change much with that order.", "The remaining notes are on the crystal's structure and ground state.", "r²SCAN can give a metal moments that are too large, or that the real one lacks, and can choose the wrong order."], "structure": {"cell": {"a": 6.042}, "sites": [["Mn", "4a", 0, 0, 0], ["Pt", "4b", 0.5, 0.5, 0.5], ["Cu", "4c", 0.25, 0.25, 0.25], ["Ga", "4d", 0.75, 0.75, 0.75]], "relaxed_in": "r²SCAN", "starting_structure": "a calculated one from the Open Quantum Materials Database"}, "values": {"plasma_frequency_eV": 6.82, "rms_fermi_velocity_1e5_m_per_s": 8.8, "resistivity_times_mean_free_path_1e-16_ohm_m2": 9.64, "spin_polarisation_of_current_percent": 46}, "ground_state": {"method": "r²SCAN", "program": "dft", "energy_above_hull_meV_per_atom": 86, "magnetic_order": "ferromagnetic"}, "notes_on_the_results": {"notes": ["The mean plasma frequency is 5.82 eV for the majority spin and 3.55 eV for the minority spin, which add in squares. In these sums the two spins have 0.16 and 0.15 states per eV and atom, with root-mean-square velocities of 10.5 and 6.56 × 10⁵ m/s. With one relaxation time, the current's spin polarisation is 46%, in favour of the majority spin."]}, "run_times": {"this_property": ["r²SCAN single point with band energies, 3 runs (4 atoms, 16×16×16 k-mesh, spin-polarised): from 30 s (bands at 56 k-points) to 56 s (bands at 320 k-points) on 4 vCPUs (Intel Xeon), summing to 2.0 min.", "BoltzTraP2, band interpolation and Boltzmann transport, 2 runs (4 atoms, 6 bands): 11 s (56 irreducible k-points) and 11 s (120 irreducible k-points) on 4 vCPUs (Intel Xeon).", "Together these used 9.6 vCPU-minutes."]}}